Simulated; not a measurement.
{"material": "amorphous As₄₁Ge₂₄Te₂₇Se₈", "nominal_atomic_percent": {"As": 41.0, "Ge": 24.0, "Se": 8.0, "Te": 27.0}, "how_its_cells_were_made": "A learned potential (a NEP) cooled 6 melts of about 100 atoms (starting temperature 1200 K) at 0.7 K/ps, under 0.3 GPa, and another, PET-MAD, annealed them. VASP, in r²SCAN+rVV10 without spin, then relaxed each glass's atoms and volume at 0 K. The melts were cooled under a load, which was chosen to bring six trial glasses near their measured densities. So fast a quench leaves more disorder than a real glass has, and the composition may really crystallise or unmix.", "cell": "Number 2 of 6. One cell's values scatter about the glass's.", "atoms_in_the_cell": {"As": 42, "Ge": 25, "Se": 8, "Te": 28}, "structure": {"method": "A learned potential's quench, last relaxed in r²SCAN+rVV10 by our DFT code.", "cubic_cell_side_angstrom": 14.312, "positions_angstrom": {"As": [[7.46, 8.38, 0.58], [1.71, 1.14, 8.05], [13.12, 2.12, 10.04], [3.92, 4.35, 3.45], [11.59, 2.53, 5.71], [9.91, 4.49, 1.05], [0.14, 7.33, 13.57], [5.74, 0.99, 4.19], [7.45, 13.89, 10.39], [7.48, 3.66, 10.02], [13.73, 3.28, 7.96], [11.99, 14.2, 4.13], [12.11, 1.81, 0.28], [4.59, 2.94, 5.32], [6.14, 8.72, 7.95], [7.36, 8.01, 5.86], [8.95, 8.56, 2.53], [3.13, 10.79, 10.4], [10.48, 5.2, 8.54], [7.13, 11.02, 7.85], [1.17, 9.7, 11.46], [7.78, 7.46, 9.39], [10.21, 1.6, 3.82], [5.32, 10.19, 11.45], [0.18, 8.4, 6.23], [12.88, 5.59, 8.13], [12.63, 5.88, 0.17], [1.99, 3.44, 10.9], [1.82, 3.62, 8.41], [9.11, 1.59, 13.17], [11.56, 3.14, 2.33], [7.0, 5.28, 3.36], [12.91, 9.01, 2.85], [10.56, 10.52, 5.43], [5.03, 11.15, 2.93], [6.41, 4.93, 11.9], [4.07, 13.69, 5.13], [3.56, 0.55, 9.6], [1.48, 2.74, 0.62], [9.27, 7.55, 7.43], [13.98, 3.93, 11.47], [9.18, 11.14, 9.23]], "Ge": [[13.95, 10.97, 6.25], [8.07, 10.38, 5.63], [13.55, 11.4, 2.66], [6.01, 4.54, 6.9], [6.09, 10.45, 0.82], [1.62, 3.63, 2.96], [7.21, 1.75, 11.58], [2.55, 5.82, 11.33], [0.42, 8.85, 1.19], [13.67, 3.68, 13.96], [10.73, 12.93, 5.9], [2.73, 1.33, 5.8], [10.11, 4.38, 6.24], [6.15, 12.52, 12.03], [10.46, 9.71, 7.72], [9.26, 6.14, 2.81], [1.52, 7.46, 4.29], [2.63, 13.14, 11.12], [3.29, 13.17, 2.73], [1.08, 7.52, 10.26], [3.37, 11.37, 7.92], [10.55, 1.19, 7.54], [13.24, 6.21, 10.5], [12.93, 12.56, 13.54], [13.62, 11.05, 10.2]], "Se": [[4.35, 9.74, 13.59], [2.43, 8.76, 2.44], [4.9, 13.25, 8.47], [5.77, 2.79, 8.62], [8.0, 3.51, 5.71], [0.82, 2.09, 4.61], [0.7, 12.15, 4.33], [1.18, 12.21, 7.8]], "Te": [[4.86, 6.41, 10.37], [5.04, 2.74, 12.56], [8.48, 14.18, 6.62], [14.25, 5.64, 3.17], [3.45, 6.11, 5.37], [7.97, 11.96, 13.89], [7.92, 0.33, 0.85], [0.18, 13.75, 11.59], [12.62, 8.81, 8.78], [5.68, 6.96, 1.85], [4.44, 1.33, 1.94], [7.34, 12.05, 3.73], [9.83, 13.85, 11.62], [10.56, 2.76, 9.78], [4.13, 13.68, 13.21], [2.39, 6.05, 13.95], [14.24, 0.7, 1.32], [11.2, 6.11, 12.2], [12.13, 13.49, 8.07], [8.79, 9.25, 10.96], [11.06, 9.1, 1.0], [11.97, 10.44, 12.26], [11.27, 12.63, 2.18], [0.79, 11.41, 0.47], [2.18, 8.13, 7.9], [10.94, 6.37, 4.77], [7.49, 3.42, 1.36], [4.17, 10.11, 5.86]]}}, "density": {"method": "The volume that VASP's r²SCAN+rVV10 gave after the learned potential's quench.", "known_error": "It was about 4% under the measured density in 32 chalcogenide glasses and films.", "g_per_cm3": 5.19}, "thermal_conductivity": {"method": "Calculated by the harmonic theory of Allen and Feldman, in r²SCAN+rVV10 without spin, by our plane-wave PAW DFT code. That relaxed the cell's atoms again at its volume, to 0.003 eV/Å, and found its force constants by perturbation theory, at 300 eV and Γ. They were interpolated to 4×4×4 wavevectors, with the long-ranged forces of the Born charges. A mode's diffusivity sums its couplings to the others by the heat flux, and we gave that sum's delta function a Gaussian's standard deviation of 0.39 meV, which is four spacings of the lower half of the modes. The modes have Bose–Einstein statistics, and the structure is frozen at every temperature. Anharmonicity, the long free paths of sound waves, any electrons' heat and a film's interfaces are left out.", "known_error": "It usually reads low, and it failed its check on changes. For about 35 chalcogenide glasses and films at room temperature, it gave a median of about 0.75 of the measured value, and 0.6 to 1.15 for eight in ten. Most bulk selenides read about 0.7, as did Ge₂Sb₂Te₅, the best-measured film, while one laboratory's films and two Te-rich glasses mostly read high. It followed the changes among bulk Ge–Ga–Se glasses, but among like tellurides it did worse than assuming none. Other temperatures are unchecked, and many such glasses soften or crystallise below 600 K.", "at_300_k_w_per_m_k": 0.151, "along_x_y_and_z_at_300_k_w_per_m_k": [0.13, 0.169, 0.154], "by_temperature_w_per_m_k": {"100 K": 0.138, "150 K": 0.145, "200 K": 0.148, "250 K": 0.15, "300 K": 0.151, "400 K": 0.152, "500 K": 0.152, "600 K": 0.152}}, "dielectric_response": {"method": "Perturbation theory in r²SCAN+rVV10 by our DFT code, on one shifted k-point, with the ions' part from the harmonic modes at Γ. One soft mode can dominate that part in a cell.", "known_error": "These weren't checked against measurements, and defect levels in a quenched cell's gap can inflate them. In 99 chalcogenide cells the electronic constant was a median 6% above that of a method in VASP, and the static one 9%. In this cell, the program warned that the k-points may be too few for this response.", "electronic_dielectric_constant": 15.8, "static_dielectric_constant": 24.7, "mean_born_charges_e": {"As": -0.04, "Ge": 1.91, "Se": -2.0, "Te": -1.08}}, "run_times": ["r²SCAN+rVV10 relaxation, perturbation theory with a field and Allen–Feldman sums in our DFT code (103 atoms): 1,142 s on 16 vCPUs (AMD EPYC)."]}